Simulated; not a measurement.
{"material": "amorphous Si₅₈N₄₂ at 2.911 g/cm³", "family": "covalent amorphous films", "design": {"base": "Si", "second": "N", "second_percent": 42, "third": null, "third_percent": 0, "fourth": null, "fourth_percent": 0, "packing": 105}, "nominal_atomic_percent": {"N": 42.0, "Si": 58.0}, "method": "One cell of this glass, which learned potentials quenched from the melt and DFT then relaxed. One cell's values scatter about the glass's. Springs hindered gas molecules from forming while it was hot, and where there is Si they also hinder any O from bonding to C or H. The density is an input. So fast a quench leaves far more dangling bonds than a real film has, and the composition may really crystallise or unmix. VASP then calculated the cells in r²SCAN+rVV10 at one k-point, without spin. A cell counts as relaxed if no force is over 0.15 eV/Å. A learned potential proposes how the ions follow a strain or a field, and directions in which it slides are pinned. That can leave one cell's modulus a fifth too high. The moduli are Voigt's averages, an upper bound. Neighbours are counted within 0.4 Å of the sum of their covalent radii but not across four-membered rings, and their means are over the atoms other than hydrogen. The mean bond length averages each kind of bond's median, and leaves out bonds to hydrogen. The formation energy is from the elements' crystals and molecules, whose runs had their own cutoff and k-meshes, with no correction. The electrons' responses are plain r²SCAN's. The spectrum is of independent electrons on a finer mesh, with the empty bands raised by HSE06's shift. The index is at 633 nm, from ε∞ in a finite field, with that spectrum's dispersion. A defect's absorption can pull a cell's index below √ε∞.", "check_against_measurements": {"summary": "Against measurements on deposited films, at their measured densities, this method's mean error, and its root-mean-square error in a change, were: Young's modulus 15% high and 31% (9 cases, and 4 with no value); index 31% high and 76% (10 cases, and 7 with no value); dielectric constant κ 4% low and 23% (13 cases, and 1 with no value). Over amorphous materials of all sorts, they were 1% high and 2% for 50 bond lengths, and 1% high and 13% for 53 coordination numbers. The index did no better than predicting no change. No formation energy or thermal conductivity was compared.", "properties": {"Young's modulus": {"bar": "missed, with an error in a change of 31%, against a bar of 22% and 143% for predicting no change", "least_change_taken_as_resolved": "37%"}, "dielectric constant κ": {"bar": "missed, with an error in a change of 23%, against a bar of 15% and 40% for predicting no change", "least_change_taken_as_resolved": "27%"}, "mean bond length": {"bar": "missed, with an error in a change of 2.7% among films, against a bar of 2% and 22% for predicting no change", "least_change_taken_as_resolved": "4%"}, "mean coordination number": {"bar": "missed, with an error in a change of 13% (15% among films), against a bar of 10% and 69% for predicting no change", "least_change_taken_as_resolved": "17%"}}, "failed": {"refractive index": "an error in a change of 76%, against a bar of 3.5% and 18% for predicting no change"}}, "atoms_in_the_cell": {"N": 42, "Si": 58}, "density_g_per_cm3": 2.911, "youngs_modulus_gpa": 192.721, "mean_coordination": 3.6, "mean_bond_length_angstrom": 1.925, "formation_energy_ev_per_atom": -0.598, "pressure_gpa": 2.491, "bulk_modulus_gpa": 142.878, "shear_modulus_gpa": 75.566, "electronic_dielectric_constant": 8.443, "hse06_gap_between_levels_at_gamma_ev": 1.531, "failures": [], "structure_from_the_learned_potential": {"cubic_cell_side_angstrom": 10.814, "positions_angstrom": {"N": [[4.564, 5.36, 1.18], [0.061, 0.864, 0.718], [9.898, 2.271, 7.282], [4.009, 5.077, 9.308], [1.281, 3.371, 9.252], [9.616, 5.49, 2.3], [10.315, 5.65, 7.287], [8.586, 7.332, 0.15], [4.801, 2.856, 10.676], [8.494, 7.498, 8.019], [4.813, 2.958, 2.592], [6.784, 5.115, 3.145], [2.949, 3.119, 7.251], [4.685, 9.56, 0.357], [3.708, 7.891, 2.332], [3.93, 5.321, 3.741], [6.785, 5.097, 10.581], [8.49, 6.597, 5.223], [0.223, 7.69, 1.217], [4.761, 4.891, 6.499], [8.519, 9.604, 1.759], [5.607, 2.843, 8.159], [10.075, 9.547, 7.14], [1.966, 5.761, 8.269], [5.147, 2.18, 5.546], [7.536, 4.898, 7.274], [6.421, 7.65, 1.463], [3.497, 8.188, 8.372], [0.667, 0.649, 8.721], [3.967, 0.508, 9.228], [6.099, 7.547, 9.563], [8.347, 3.317, 1.133], [10.56, 5.444, 10.306], [1.288, 2.214, 2.774], [5.99, 9.417, 3.118], [2.609, 7.034, 10.705], [9.853, 2.788, 10.081], [0.371, 7.719, 9.122], [3.04, 0.939, 1.09], [9.824, 9.65, 9.928], [1.79, 9.733, 10.602], [7.283, 9.9, 10.114]], "Si": [[8.203, 2.716, 4.388], [3.774, 2.528, 1.203], [5.255, 1.714, 9.447], [2.211, 2.032, 4.25], [2.556, 8.876, 7.065], [5.128, 4.674, 2.697], [6.177, 5.769, 6.588], [4.616, 3.202, 6.822], [3.238, 6.51, 1.393], [5.546, 8.469, 4.658], [1.251, 8.091, 10.658], [0.263, 5.075, 5.805], [5.065, 8.676, 1.738], [0.37, 10.66, 10.207], [5.071, 4.585, 10.546], [6.87, 6.308, 4.507], [9.889, 3.073, 5.772], [8.59, 9.114, 0.133], [0.928, 0.425, 5.192], [8.465, 0.426, 2.397], [4.575, 1.847, 3.917], [2.121, 3.731, 5.798], [0.784, 10.405, 7.311], [6.953, 6.792, 0.039], [1.751, 3.527, 1.695], [0.067, 2.25, 8.708], [2.238, 5.311, 2.987], [3.553, 5.467, 5.403], [3.206, 6.648, 9.127], [6.732, 7.675, 7.91], [1.556, 9.863, 3.467], [3.35, 10.567, 10.709], [9.578, 0.73, 4.427], [8.83, 9.85, 5.918], [8.264, 1.475, 7.521], [8.309, 4.297, 2.579], [2.04, 7.226, 5.513], [2.63, 4.198, 8.57], [9.187, 1.739, 0.623], [6.407, 9.645, 6.52], [0.066, 5.873, 3.625], [5.754, 9.216, 9.836], [7.509, 0.795, 9.769], [7.276, 3.404, 8.13], [0.143, 8.095, 2.959], [8.954, 8.078, 4.343], [6.374, 0.339, 3.473], [9.81, 8.571, 8.52], [0.362, 6.064, 8.732], [0.347, 3.863, 10.631], [4.411, 9.867, 8.12], [7.936, 3.775, 10.352], [6.667, 1.238, 5.667], [7.479, 8.504, 2.586], [9.919, 6.43, 0.796], [1.405, 0.77, 1.833], [8.738, 6.144, 6.951], [3.289, 8.388, 3.97]]}}, "structure_relaxed_by_dft": {"cubic_cell_side_angstrom": 10.814, "positions_angstrom": {"N": [[4.555, 5.359, 1.191], [0.065, 0.861, 0.711], [9.886, 2.28, 7.268], [4.016, 5.072, 9.31], [1.297, 3.367, 9.251], [9.643, 5.493, 2.293], [10.342, 5.696, 7.263], [8.581, 7.332, 0.142], [4.805, 2.857, 10.703], [8.482, 7.47, 8.037], [4.777, 2.958, 2.614], [6.785, 5.127, 3.141], [2.966, 3.094, 7.265], [4.693, 9.595, 0.357], [3.705, 7.924, 2.302], [3.913, 5.308, 3.753], [6.761, 5.122, 10.59], [8.495, 6.592, 5.206], [0.223, 7.7, 1.201], [4.782, 4.867, 6.489], [8.5, 9.613, 1.734], [5.619, 2.86, 8.191], [10.05, 9.53, 7.139], [1.975, 5.751, 8.264], [5.174, 2.164, 5.583], [7.577, 4.851, 7.242], [6.418, 7.679, 1.452], [3.509, 8.166, 8.377], [0.657, 0.634, 8.688], [3.971, 0.525, 9.239], [6.068, 7.548, 9.563], [8.372, 3.351, 1.119], [10.557, 5.439, 10.289], [1.303, 2.23, 2.783], [5.999, 9.453, 3.121], [2.605, 7.021, 10.701], [9.881, 2.768, 10.068], [0.388, 7.722, 9.12], [3.017, 0.951, 1.096], [9.836, 9.641, 9.924], [1.803, 9.738, 10.585], [7.289, 9.873, 10.068]], "Si": [[8.177, 2.675, 4.309], [3.75, 2.545, 1.214], [5.266, 1.72, 9.47], [2.205, 2.023, 4.272], [2.548, 8.846, 7.097], [5.116, 4.678, 2.71], [6.2, 5.746, 6.593], [4.634, 3.186, 6.848], [3.241, 6.526, 1.392], [5.541, 8.46, 4.64], [1.257, 8.096, 10.65], [0.225, 5.035, 5.786], [5.072, 8.71, 1.741], [0.378, 10.661, 10.188], [5.06, 4.588, 10.558], [6.861, 6.316, 4.499], [9.707, 3.19, 5.825], [8.594, 9.112, 0.12], [0.909, 0.391, 5.156], [8.474, 0.425, 2.402], [4.58, 1.84, 3.958], [2.118, 3.72, 5.828], [0.764, 10.388, 7.288], [6.938, 6.812, 0.044], [1.738, 3.561, 1.704], [0.083, 2.246, 8.68], [2.245, 5.359, 2.988], [3.542, 5.445, 5.428], [3.208, 6.638, 9.131], [6.718, 7.652, 7.927], [1.566, 9.856, 3.436], [3.346, 10.591, 10.713], [9.563, 0.733, 4.427], [8.805, 9.833, 5.91], [8.262, 1.458, 7.545], [8.336, 4.3, 2.592], [2.075, 7.224, 5.487], [2.643, 4.192, 8.568], [9.194, 1.735, 0.59], [6.443, 9.591, 6.524], [0.069, 5.883, 3.635], [5.737, 9.229, 9.831], [7.545, 0.765, 9.755], [7.296, 3.393, 8.161], [0.144, 8.09, 2.955], [8.984, 8.083, 4.331], [6.422, 0.358, 3.535], [9.803, 8.553, 8.523], [0.374, 6.07, 8.717], [0.346, 3.855, 10.621], [4.378, 9.876, 8.137], [7.947, 3.857, 10.367], [6.651, 1.162, 5.758], [7.478, 8.503, 2.585], [9.921, 6.437, 0.78], [1.396, 0.772, 1.84], [8.747, 6.146, 6.939], [3.295, 8.404, 3.951]]}}, "run_times": ["melt and quenches on learned NEPs in LAMMPS, and an anneal on PET-MAD-S 1.6, 6 runs (100 atoms): 4,656 to 5,202 s each on 4 vCPUs (AMD EPYC).", "r²SCAN+rVV10 relaxation in VASP, 6 runs (100 atoms): 288 to 793 s each on 16 vCPUs (AMD EPYC, Intel Xeon).", "r²SCAN response to a field in VASP, with no result, 2 runs: 4,531 to 4,797 s each on 16 vCPUs (AMD EPYC).", "r²SCAN+rVV10 elastic constants in VASP, 6 runs (100 atoms): 464 to 819 s each on 16 vCPUs (AMD EPYC, Intel Xeon).", "HSE06 levels in VASP, 4 runs (100 atoms): 90 to 127 s each on 16 vCPUs (AMD EPYC).", "r²SCAN optical spectrum in VASP, 4 runs (100 atoms): 359 to 526 s each on 16 vCPUs (AMD EPYC).", "r²SCAN response to a field in VASP, 2 runs (100 atoms): 1,517 to 1,971 s each on 16 vCPUs (AMD EPYC).", "r²SCAN+rVV10 force constants in VASP, 2 runs (100 atoms): 489 to 763 s each on 16 vCPUs (AMD EPYC)."]}